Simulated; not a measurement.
{"material": "amorphous Si₀.₇Hf₀.₃O₂ on GaN", "family": "amorphous insulators on GaN and silicon carbide", "design": {"channel": "GaN", "host": "Si", "guest": "Hf", "share": 0.3, "nitrogen": 0}, "what": "one cell of amorphous Si₀.₇Hf₀.₃O₂", "formula": "Hf11O74Si26", "method": "Quenched from the melt with the learned potential PET-MAD, which also gave the vibrations, and relaxed with its cell in r²SCAN (our DFT code). The gap with vibrations is from one snapshot, so its difference from the gap at rest is noisy. A gap is at Γ. It passes over one filled level for every 20 anions, and up to as many empty ones that are spread over fewer than ten atoms. The optical permittivity is from r²SCAN in VASP.", "check_against_measurements": {"summary": "Barriers for holes were compared with 18 photoemission values from three groups, mostly of simple oxides on GaN. A change of insulator within one group's values was 0.63 eV off, against 1.03 eV for predicting no change, but among the metal oxides alone it was hardly better than predicting no change. Barriers for electrons failed the same check (1.6 eV off, no better than no change), and oxynitrides, the interface's own dipole and the other properties are unchecked.", "properties": {"barrier for holes": {"bar": "missed, with an error in a change of 0.63 eV, where 0.5 was allowed and predicting no change gives 1.03", "least_change_taken_as_resolved": "0.65 eV"}}, "failed": {"barrier for electrons": "an error in a change of 1.63 eV, against a bar of 0.50 and 1.60 for predicting no change"}}, "caveats": ["The hybrid's gaps of these glasses can miss those of real films by about 2 eV either way. Silica's is 9.9 eV against a measured 8.9 (Afanas'ev and Stesmans, 2000), and MgO's barriers on GaN are 2.3 eV for holes and 0.1 for electrons, against a measured 1.2 and 2.8 (Supardan and colleagues, 2019)."], "caution": "Some of these results are doubtful; see the notes after them.", "quench_ps": 13.8, "partly_crystallised": false, "density_g_cm3": 3.589, "optical_permittivity_zz": 2.383, "gap_ev": {"r2scan": 5.338, "hse06": 6.485, "dielectric_dependent_pbe0": 8.958, "dielectric_dependent_pbe0_with_vibrations": 8.832}, "cations": {"Hf": {"anions_around": 5.0, "median_bond_angstrom": 1.978}, "Si": {"anions_around": 4.0, "median_bond_angstrom": 1.617}}, "largest_force_left_ev_angstrom": 0.032, "structure_from_learned_potential": {"lattice_angstrom": [[12.159, 0.0, 0.0], [0.0, 12.159, 0.0], [0.0, 0.0, 12.159]], "sites_fractional": [["Si", 0.1137, 0.7872, 0.8956], ["O", 0.6716, 0.2687, 0.0517], ["O", 0.9274, 0.2919, 0.7727], ["Si", 0.0683, 0.0177, 0.4469], ["Si", 0.375, 0.7142, 0.6164], ["Si", 0.9701, 0.4032, 0.5059], ["O", 0.5534, 0.2569, 0.4718], ["Si", 0.1779, 0.0532, 0.1461], ["Si", 0.2619, 0.6168, 0.2498], ["O", 0.1597, 0.5317, 0.2546], ["Hf", 0.6393, 0.765, 0.3835], ["O", 0.0544, 0.0946, 0.1723], ["O", 0.6557, 0.6343, 0.8285], ["Hf", 0.9071, 0.1186, 0.1121], ["Si", 0.7823, 0.3404, 0.074], ["Hf", 0.4986, 0.6254, 0.8092], ["O", 0.1366, 0.1195, 0.394], ["O", 0.1816, 0.922, 0.1858], ["Si", 0.4303, 0.5698, 0.4335], ["O", 0.6381, 0.3256, 0.7009], ["O", 0.1367, 0.9081, 0.8485], ["O", 0.9949, 0.7916, 0.9588], ["O", 0.431, 0.3176, 0.6387], ["Si", 0.9558, 0.2996, 0.9043], ["O", 0.9441, 0.7473, 0.5575], ["O", 0.299, 0.2806, 0.9199], ["Hf", 0.0237, 0.1752, 0.6565], ["O", 0.8107, 0.0498, 0.9987], ["O", 0.3385, 0.9054, 0.3337], ["O", 0.4955, 0.714, 0.6705], ["O", 0.2538, 0.5288, 0.9575], ["O", 0.9391, 0.0073, 0.4162], ["O", 0.6491, 0.895, 0.277], ["O", 0.4962, 0.2613, 0.8444], ["Si", 0.4163, 0.2272, 0.9452], ["Si", 0.5712, 0.2297, 0.1269], ["O", 0.7568, 0.712, 0.6518], ["O", 0.3532, 0.6153, 0.5312], ["O", 0.8673, 0.6694, 0.8342], ["O", 0.0372, 0.6392, 0.3981], ["Si", 0.0393, 0.5367, 0.3117], ["O", 0.3391, 0.2836, 0.4401], ["O", 0.0432, 0.308, 0.5628], ["O", 0.3457, 0.037, 0.4968], ["Si", 0.2087, 0.865, 0.3008], ["Si", 0.7383, 0.979, 0.9163], ["O", 0.7904, 0.8574, 0.9025], ["O", 0.5652, 0.0916, 0.1287], ["O", 0.4285, 0.0926, 0.9566], ["O", 0.0575, 0.3817, 0.9227], ["Hf", 0.8059, 0.6002, 0.1682], ["O", 0.8404, 0.9209, 0.6455], ["O", 0.7634, 0.8357, 0.4692], ["Hf", 0.5017, 0.9647, 0.258], ["O", 0.073, 0.0423, 0.5769], ["O", 0.8477, 0.1475, 0.636], ["Si", 0.8284, 0.8037, 0.5869], ["O", 0.9509, 0.5611, 0.2172], ["O", 0.7903, 0.5004, 0.7199], ["O", 0.4817, 0.4684, 0.7807], ["O", 0.844, 0.3518, 0.956], ["O", 0.9881, 0.1808, 0.9603], ["O", 0.8318, 0.0192, 0.2158], ["Si", 0.8687, 0.7554, 0.9361], ["O", 0.9603, 0.0485, 0.7776], ["O", 0.1368, 0.6606, 0.5935], ["O", 0.7476, 0.4589, 0.1206], ["O", 0.4611, 0.2714, 0.0657], ["O", 0.3144, 0.6364, 0.131], ["Si", 0.7681, 0.6257, 0.757], ["Si", 0.2988, 0.6473, 0.9996], ["Si", 0.8433, 0.037, 0.7125], ["Si", 0.4449, 0.3278, 0.5068], ["O", 0.685, 0.1102, 0.3847], ["O", 0.1882, 0.4964, 0.736], ["Hf", 0.2941, 0.1417, 0.3783], ["Si", 0.3855, 0.916, 0.4669], ["O", 0.1324, 0.9051, 0.4023], ["Hf", 0.7899, 0.99, 0.3602], ["O", 0.5116, 0.8932, 0.4266], ["Hf", 0.0988, 0.0649, 0.8799], ["O", 0.2106, 0.7449, 0.9777], ["O", 0.2762, 0.1133, 0.2157], ["O", 0.7388, 0.0364, 0.7949], ["Hf", 0.7951, 0.3443, 0.6782], ["O", 0.8426, 0.3663, 0.5261], ["O", 0.3594, 0.5649, 0.3226], ["Si", 0.0223, 0.6433, 0.5297], ["O", 0.5309, 0.6541, 0.4197], ["O", 0.1389, 0.1783, 0.7729], ["O", 0.456, 0.9236, 0.1066], ["O", 0.2184, 0.7342, 0.2964], ["O", 0.6092, 0.9668, 0.9521], ["O", 0.8599, 0.2677, 0.1531], ["O", 0.474, 0.1098, 0.3323], ["Si", 0.5813, 0.1886, 0.3638], ["O", 0.0075, 0.4253, 0.3787], ["O", 0.5905, 0.2654, 0.2536], ["O", 0.3439, 0.8286, 0.5558], ["Si", 0.5136, 0.3441, 0.7418], ["Si", 0.5107, 0.0143, 0.0254], ["Hf", 0.2053, 0.4061, 0.8715], ["O", 0.8201, 0.6998, 0.0461], ["O", 0.1906, 0.0626, 0.0149], ["O", 0.1022, 0.6908, 0.8031], ["O", 0.7226, 0.6711, 0.2857], ["O", 0.4744, 0.4511, 0.4687], ["O", 0.416, 0.6701, 0.9407], ["O", 0.9778, 0.5235, 0.5676], ["O", 0.3012, 0.6833, 0.7245], ["Si", 0.1779, 0.6267, 0.7156]]}, "structure_after_r2scan": {"lattice_angstrom": [[12.314, 0.36, 0.017], [0.36, 11.809, 0.199], [0.017, 0.199, 12.35]], "sites_fractional": [["Si", 0.1077, 0.7749, 0.8987], ["O", 0.662, 0.2877, 0.0491], ["O", 0.9157, 0.292, 0.7804], ["Si", 0.0695, 0.032, 0.4411], ["Si", 0.3743, 0.7181, 0.6115], ["Si", 0.9654, 0.4112, 0.5086], ["O", 0.5528, 0.2533, 0.4609], ["Si", 0.1819, 0.0589, 0.1443], ["Si", 0.2674, 0.6091, 0.252], ["O", 0.1665, 0.5281, 0.2681], ["Hf", 0.6475, 0.7647, 0.3949], ["O", 0.0555, 0.0916, 0.1713], ["O", 0.6476, 0.6375, 0.8262], ["Hf", 0.9055, 0.1014, 0.1165], ["Si", 0.7756, 0.3404, 0.0832], ["Hf", 0.4944, 0.6188, 0.8046], ["O", 0.1333, 0.1395, 0.3929], ["O", 0.1997, 0.9235, 0.1823], ["Si", 0.4367, 0.5753, 0.4289], ["O", 0.6401, 0.3139, 0.6916], ["O", 0.1256, 0.9036, 0.863], ["O", 0.991, 0.7674, 0.9596], ["O", 0.4355, 0.3052, 0.6338], ["Si", 0.9458, 0.3005, 0.9083], ["O", 0.9469, 0.7596, 0.5621], ["O", 0.2994, 0.2704, 0.9019], ["Hf", 0.0251, 0.1708, 0.6603], ["O", 0.8119, 0.0388, 0.0055], ["O", 0.344, 0.9017, 0.3381], ["O", 0.4935, 0.7085, 0.6638], ["O", 0.2474, 0.5099, 0.9627], ["O", 0.9401, 0.0276, 0.4146], ["O", 0.6495, 0.8919, 0.2847], ["O", 0.5009, 0.2487, 0.8369], ["Si", 0.418, 0.2216, 0.9348], ["Si", 0.5631, 0.2391, 0.117], ["O", 0.7604, 0.7189, 0.658], ["O", 0.3543, 0.6339, 0.5153], ["O", 0.8595, 0.6509, 0.8428], ["O", 0.0374, 0.6492, 0.3993], ["Si", 0.0446, 0.5433, 0.3172], ["O", 0.3412, 0.2997, 0.4363], ["O", 0.0367, 0.311, 0.5717], ["O", 0.3395, 0.0509, 0.4851], ["Si", 0.2179, 0.8675, 0.3006], ["Si", 0.7428, 0.9784, 0.9186], ["O", 0.7973, 0.8548, 0.8924], ["O", 0.5679, 0.0966, 0.1244], ["O", 0.4312, 0.0846, 0.9584], ["O", 0.0493, 0.3758, 0.9205], ["Hf", 0.8115, 0.6021, 0.1791], ["O", 0.8352, 0.9309, 0.651], ["O", 0.7657, 0.8462, 0.4759], ["Hf", 0.5014, 0.9632, 0.2637], ["O", 0.0759, 0.0439, 0.571], ["O", 0.8471, 0.1578, 0.6383], ["Si", 0.8286, 0.8124, 0.5936], ["O", 0.9611, 0.5697, 0.2188], ["O", 0.7802, 0.4978, 0.7179], ["O", 0.486, 0.4619, 0.7691], ["O", 0.842, 0.358, 0.9708], ["O", 0.9784, 0.1737, 0.9644], ["O", 0.8492, 0.9856, 0.2187], ["Si", 0.8655, 0.7421, 0.9375], ["O", 0.961, 0.0488, 0.7776], ["O", 0.1383, 0.6594, 0.5897], ["O", 0.7535, 0.4593, 0.1411], ["O", 0.4547, 0.2769, 0.0489], ["O", 0.3124, 0.6181, 0.1306], ["Si", 0.7621, 0.6238, 0.7609], ["Si", 0.2952, 0.6271, 0.001], ["Si", 0.8429, 0.0452, 0.7191], ["Si", 0.4473, 0.3288, 0.5045], ["O", 0.685, 0.114, 0.3582], ["O", 0.1925, 0.4906, 0.7344], ["Hf", 0.2875, 0.1627, 0.371], ["Si", 0.3851, 0.9238, 0.4683], ["O", 0.1357, 0.9167, 0.393], ["Hf", 0.798, 0.9896, 0.361], ["O", 0.5123, 0.898, 0.4353], ["Hf", 0.0962, 0.0658, 0.8884], ["O", 0.205, 0.73, 0.9789], ["O", 0.2709, 0.1236, 0.214], ["O", 0.7424, 0.0514, 0.8037], ["Hf", 0.7927, 0.3398, 0.6709], ["O", 0.8398, 0.3797, 0.5221], ["O", 0.3691, 0.5552, 0.3213], ["Si", 0.0237, 0.6505, 0.5295], ["O", 0.5334, 0.658, 0.4049], ["O", 0.1364, 0.1744, 0.7758], ["O", 0.4702, 0.9191, 0.1144], ["O", 0.2266, 0.7324, 0.2963], ["O", 0.6179, 0.9633, 0.9571], ["O", 0.841, 0.2468, 0.1604], ["O", 0.47, 0.1159, 0.3243], ["Si", 0.5748, 0.1936, 0.3488], ["O", 0.01, 0.4308, 0.3853], ["O", 0.5715, 0.2782, 0.2413], ["O", 0.3409, 0.8446, 0.5639], ["Si", 0.5167, 0.3327, 0.7327], ["Si", 0.5196, 0.011, 0.0308], ["Hf", 0.1954, 0.3983, 0.8702], ["O", 0.8129, 0.6987, 0.05], ["O", 0.1937, 0.0716, 0.0147], ["O", 0.1052, 0.6902, 0.7976], ["O", 0.7418, 0.6711, 0.3051], ["O", 0.4826, 0.4568, 0.4821], ["O", 0.4078, 0.6473, 0.9371], ["O", 0.9742, 0.5324, 0.5683], ["O", 0.3025, 0.6771, 0.7161], ["Si", 0.1811, 0.6253, 0.7105]]}, "notes_on_the_results": {"known_limit": "Against 12 measured cases on GaN and SiC, ten of this method's conduction edges were within about 0.8 eV, as often high as low. MgO's was about 3 eV too low, and that of an oxide of Al and Ti 1.5 eV too high. So a change in the barrier for electrons between insulators was no better than predicting none. "}, "run_times": ["r²SCAN and HSE06 on the channel's crystal in our DFT code (4 atoms): 11 s on 16 vCPUs (Intel Xeon).", "melt, quench and vibrations of the glass with PET-MAD, 6 runs (111 atoms): 2,100 to 2,562 s each on 4 vCPUs (AMD EPYC).", "r²SCAN relaxation of the glass in our DFT code, 6 runs (111 atoms): 136 to 384 s each on 16 vCPUs (AMD EPYC, Intel Xeon).", "levels of the glass in our DFT code, once with HSE06 and twice with dielectric-dependent PBE0, 6 runs (111 atoms): 381 to 595 s each on 16 vCPUs (AMD EPYC, Intel Xeon).", "melt and quench of the insulator on the channel with PET-MAD, 10 runs (297 atoms): 703 to 1,660 s each on 16 vCPUs (AMD EPYC, Intel Xeon).", "r²SCAN relaxation of the stack in our DFT code, 10 runs (387 atoms): 395 to 1,138 s each on 16 vCPUs (AMD EPYC, Intel Xeon)."]}